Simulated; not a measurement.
{"formula": "La3SnO", "space_group": "Pm-3m", "property": "phonon-limited electrical resistivity", "method": {"name": "Harmonic phonons and their coupling to the electrons by linear response in r²SCAN, without spin–orbit coupling, and then the Boltzmann equation, whose result our own script scales to the converged plasma energy", "program": "dft", "known_error": "In our tests it gave 0.35 to 1.6 times the measured resistivities of 37 compounds, and typically 0.85 times."}, "notes": ["The mesh of phonons stands for a supercell 15 Å wide. The electrons' smearing of 0.4 eV, with which the phonons were calculated, can hide a weak charge-density wave. For the sums over the Fermi surface, the phonons and their coupling were interpolated onto a much denser mesh.", "In our tests on 20 superconductors, λ in r²SCAN was typically 1.5 times the value inferred from experiment."], "caution": "Some of these results are doubtful; see the notes after them.", "values": {"resistivity_300K_microohm_cm": 42, "resistivity_rise_300K_percent_per_K": 0.35, "resistivity_77K_microohm_cm": 8.4, "resistivity_of_8nm_wire_along_best_of_three_axes_300K_microohm_cm": 51, "current_weighted_mean_free_path_300K_nm": 2.7, "drude_lifetime_300K_fs": 5.2, "electronic_thermal_conductivity_by_wiedemann_franz_300K_W_per_m_K": 17, "plasma_energy_eV": 4.7, "root_mean_square_fermi_speed_1e6_m_per_s": 0.5, "states_of_both_spins_at_fermi_level_per_eV_per_atom": 0.89, "electron_phonon_coupling_lambda": 0.77, "transport_electron_phonon_coupling": 0.82, "phonon_energy_below_which_half_of_the_transport_coupling_lies_meV": 11, "phonon_energy_below_which_half_of_the_resistivity_at_77K_lies_meV": 9.6}, "structure": {"cell": {"a": 5.036}, "sites": [["La", "3c", 0, 0.5, 0.5], ["Sn", "1a", 0, 0, 0], ["O", "1b", 0.5, 0.5, 0.5]], "relaxed_in": "r²SCAN+rVV10", "starting_structure": "a calculated one from the Alexandria database"}, "ground_state": {"method": "r²SCAN+rVV10", "program": "dft", "energy_above_hull_meV_per_atom": 0, "magnetic_order": "none"}, "notes_on_the_results": {"notes": ["The values aren't for the structure given, but for the one to which it relaxes again in r²SCAN without dispersion forces, where its volume is 1.4% larger.", "In μΩ cm, the resistivity is 1207 times the transport coupling, λ_tr, over the square of the plasma energy in eV, times 0.97 for how fully 300 K excites the phonons, and times 0.99 for the rest: the current favours the states that scatter least, and the bands change within kT of the Fermi level. The rise with temperature and the value at 77 K are by Ziman's formula, which at 77 K lay 10 to 80% above the full Boltzmann equation in our tests.", "The mean free path is so short that a real crystal's resistivity would begin to saturate, below the value given. The wire is a square one along an edge of the cubic cell, whose walls scatter every electron diffusely. Wires in other directions may differ: in our two tests on cubic metals, they gave up to 7% more in NiAl, and about twice as much in ReO₃.", "The mean free path isn't scaled to the converged plasma energy, and its convergence with the mesh for the Fermi surface wasn't checked. With an eighth of the points on the mesh for the Fermi surface, the resistivity comes out 1% lower, and the wire's differs by 1%. The full mesh's density of states is within 3% of the converged one. The phonons' own mesh wasn't refined. The phonons were calculated directly at none of the wavevectors that would double the primitive cell, so an instability there could be missed."]}, "run_times": {"this_property": ["r²SCAN single point, 2 runs (5 atoms): 3 s (5×5×5 k-mesh) and 11 s (686 k-points) on 4 vCPUs.", "r²SCAN relaxation (5 atoms, 500 k-points, 4 steps): 6 s on 4 vCPUs (AMD EPYC).", "r²SCAN DFPT electron–phonon coupling with its ground state, Boltzmann resistivity and Eliashberg equations (5 atoms, 6×6×6 k-mesh, 3×3×3 q-mesh, 16×16×16 fine k- and q-mesh): 5.2 min on 16 vCPUs (Intel Xeon).", "Together these used 84 vCPU-minutes."]}}